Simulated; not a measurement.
{"what": "The passage of one Ti atom through monolayer 1H-MoTe₂ with no defect.", "series": ["Metals through monolayer 1H-MoTe₂ with no defect (the metal changes)", "Ti through openings in monolayer 1H-MoTe₂ (the opening changes)", "Ti through sheets with no defect (the sheet changes)"], "method": "Plane-wave PAW DFT in our DFT code, with a smooth cutoff about 450 eV, Gaussian smearing of 0.01 eV, a dipole correction and a search for lower electronic states at each minimum and top. Structures, and every value that names no other method, are from r²SCAN+rVV10 on Γ alone, at its own lattice constant. The values of HSE06+rVV10, rev-vdW-DF2, RPBE are single points at those structures, and not their own minima or saddles. HSE06's rVV10 has our DFT code's own fitted damping. RPBE has no dispersion. Each value under energies includes the change that r²SCAN+rVV10 gave on a Γ-centred 3×3 k-mesh. The periodic cell is neutral, with one guest, and the sheet free-standing, with no substrate, metal film or field. Energies are static, with no zero-point or thermal terms, and with collinear spin and no spin–orbit coupling.", "search": "The learned potential PET-MAD-S 1.6 proposed the structures: it dropped the atom on up to ten spots of each face (or of one, where they're alike) and put it at 16 random places in the sheet, all within 2.6 Å of the cell's middle, and relaxed 7 ways through, of which 2 had their minima relaxed in DFT. The minima and tops given here were then relaxed in r²SCAN+rVV10, with every atom free and the cell fixed, the tops by a climbing elastic band. The atom was also dropped on any of the usual sites that those lacked in r²SCAN+rVV10 itself. The path is the lowest over all those hops, which may be joined through copies by symmetry. Hops that looked far lower than the highest weren't climbed. No search was made for a path on which one of the sheet's atoms goes on in the guest's place, so a lower route may exist.", "lab_check": "The barriers are unchecked, as we found no measured one for a metal's passage through a known opening. Against related measurements, mostly on supported sheets or bulk crystals, r²SCAN+rVV10 missed two of our marks. Taking a top under the free atom's energy plus 0.3 eV as passable, it gave 4 of 5 reported outcomes (3 of them inferred with DFT's help), but not the only one that was blocked, Au at bilayer silica. For K on graphene it gave a binding 46% (0.46 eV) stronger, and a height just over 7% lower, than those on graphite, against marks of 25% and 7%. It met our marks on 6 bond lengths in graphene's holes (1.2% off on average; 4 are EXAFS fits of N-doped carbon powders) and on adatoms' sites and magnetism (5 of 6 right, but not Co's site).", "known_errors": "The search can miss a lower path or minimum. A second one, with other random starts and twice the effort, moved 5 of 58 random cases' barriers by over 0.1 eV: one down by 0.4 eV (53%), and four up by 8 to 14%. Another learned potential led DFT to a barrier over 0.1 eV lower in 2 of 27 (by 4 to 5%), and to such a deeper minimum in 1 of 28 (by 7% of its binding). Cells about twice as large moved 10 barriers by 0.05 eV on average (1.5% of their mean, but 45% of the smallest), and their binding energies by up to 7%, though the cases that depend most on the k-mesh weren't among them. In 4 cases VASP, on the same structures, differed by up to 0.02 eV in the barrier (at most 8%) and up to 0.13 eV in the binding energy (29% of that one).", "definitions": "A minimum counts if the guest has pulled none of the sheet's atoms from its place, or else only where no other was found. A landing is the lowest such one that an atom dropped from that side relaxed into, which can lie within the sheet, or at which the proposed paths stopped at over 2.3 Å from the middle on that side, if the way from there has the same top. A barrier is the path's top over that landing, so it leaves out the energy to get away again afterwards. The binding energy is the free atom's and the empty sheet's, less that of the deepest minimum that counts, which needn't lie on the path. A height is over the sheet's middle plane, as that lies about the atom. The solid metal is hcp Ti.", "empty_sheet": {"cell": "Mo21Te42", "unstrained_lattice_constant_A": 3.54, "faces_are_alike": true, "widest_straight_channel_radius_to_the_nuclei_A": 2.04, "cell_moment_muB": {"r²SCAN+rVV10": 0.0, "HSE06+rVV10": 0.0, "rev-vdW-DF2": 0.0, "RPBE": 0.0}, "highest_filled_and_lowest_empty_level_from_the_upper_vacuum_eV": {"r²SCAN+rVV10": [-5.07, -3.9], "HSE06+rVV10": [-5.31, -3.77]}}, "free_atom_moment_muB": {"r²SCAN+rVV10": 4.0, "HSE06+rVV10": 2.0, "rev-vdW-DF2": 3.47, "RPBE": 3.67}, "outcome": "A trap lies on the path, out of which the atom has to climb about 3.4 eV in r²SCAN+rVV10, more than the barrier from above. In r²SCAN+rVV10 the cell's moment is 4 μB at the upper landing and 0 at the top, so the barrier assumes that the spin changes freely on the way. In its deepest minimum the guest has taken the site of one Mo, which it has pushed 1.9 Å away. That minimum still counts, as that atom keeps at least half of its bonds.", "energies": {"barrier_from_above_eV": {"r²SCAN+rVV10": 0.76, "HSE06+rVV10": 0.86, "rev-vdW-DF2": 0.37, "RPBE": 0.56}, "binding_energy_eV": {"r²SCAN+rVV10": 4.39, "HSE06+rVV10": 4.58, "rev-vdW-DF2": 4.78, "RPBE": 3.98}, "top_over_the_free_atom_eV": {"r²SCAN+rVV10": -1.06, "HSE06+rVV10": -0.97, "rev-vdW-DF2": -1.59, "RPBE": -0.88}, "top_over_the_deepest_minimum_eV": {"r²SCAN+rVV10": 3.32, "HSE06+rVV10": 3.61, "rev-vdW-DF2": 3.19, "RPBE": 3.1}, "deepest_minimum_over_the_solid_metal_eV": {"r²SCAN+rVV10": 0.49}, "top_over_the_solid_metal_eV": {"r²SCAN+rVV10": 3.81}}, "agreement": {"barrier_from_above": "The 4 functionals span 0.49 eV (64% of r²SCAN+rVV10's value), and agree on the sign.", "binding_energy": "The 4 functionals span 0.80 eV (18% of r²SCAN+rVV10's value), and agree on the sign.", "top_over_the_free_atom": "The 4 functionals span 0.71 eV (67% of r²SCAN+rVV10's value), and agree on the sign."}, "landing_from_above": {"height_A": 3.39, "nearest_neighbours_A": {"Te": [2.69, 2.69, 2.73]}, "guest_hirshfeld_moment_muB": 2.31, "guest_bader_charge_e": 0.93, "largest_move_of_a_sheet_atom_A": 0.16, "cell_moment_muB": {"r²SCAN+rVV10": 4.0, "HSE06+rVV10": 4.0, "rev-vdW-DF2": 4.0, "RPBE": 4.0}, "highest_filled_and_lowest_empty_level_from_the_upper_vacuum_eV": {"r²SCAN+rVV10": [-3.8, -3.54], "HSE06+rVV10": [-3.99, -3.36]}}, "deepest_minimum": {"height_A": -0.0, "nearest_neighbours_A": {"Mo": [2.47, 3.14, 3.16], "Te": [2.62, 2.62, 2.98, 2.98, 2.99, 2.99]}, "guest_hirshfeld_moment_muB": 0.0, "guest_bader_charge_e": 1.33, "sheet_bonds_opened": ["Mo–Te from 2.72 to 4.63 Å", "Mo–Te from 2.72 to 4.63 Å"], "sheet_bonds_made": ["Mo–Mo from 3.54 to 2.52 Å", "Mo–Mo from 3.54 to 2.52 Å", "Mo–Te from 4.46 to 2.76 Å", "Mo–Te from 4.46 to 2.76 Å"], "largest_move_of_a_sheet_atom_A": 1.92, "cell_moment_muB": {"r²SCAN+rVV10": 0.0, "HSE06+rVV10": 0.0, "rev-vdW-DF2": 0.0, "RPBE": 0.0}, "highest_filled_and_lowest_empty_level_from_the_upper_vacuum_eV": {"r²SCAN+rVV10": [-4.94, -3.99], "HSE06+rVV10": [-5.18, -3.91]}}, "top_of_the_path": {"height_A": 2.25, "nearest_neighbours_A": {"Te": [2.51, 2.59, 2.59], "Mo": [2.54]}, "guest_hirshfeld_moment_muB": 0.41, "guest_bader_charge_e": 1.19, "sheet_bonds_opened": ["Mo–Te from 2.72 to 4.09 Å"], "largest_move_of_a_sheet_atom_A": 0.9, "cell_moment_muB": {"r²SCAN+rVV10": 0.0, "HSE06+rVV10": 0.0, "rev-vdW-DF2": 0.0, "RPBE": 0.0}, "highest_filled_and_lowest_empty_level_from_the_upper_vacuum_eV": {"r²SCAN+rVV10": [-4.35, -3.96], "HSE06+rVV10": [-4.7, -3.95]}, "energy_of_bending_the_sheet_alone_eV": 3.17}, "path": {"about": "From above to below, in r²SCAN+rVV10, without the finer mesh. Energies count from the landing from above, and the images' include the smearing's entropy.", "steps": [{"minimum_eV": 0.0, "height_A": 3.39, "nearest_neighbours_A": {"Te": [2.69, 2.69, 2.73]}}, {"hop": "climbed", "top_eV": 0.74, "images_height_A": [3.39, 2.81, 2.25, 1.68, 1.05, 0.68, 0.29, -0.0], "images_eV": [0.0, 0.58, 0.74, 0.3, -0.88, -1.49, -2.3, -2.68], "images_cell_moment_muB": [4.0, 0.0, 0.0, 0.0, 0.0, 0.0, 0.0, 0.0]}, {"minimum_eV": -2.68, "height_A": -0.0, "nearest_neighbours_A": {"Mo": [2.47, 3.14, 3.16], "Te": [2.62, 2.62, 2.98, 2.98, 2.99, 2.99]}}, {"hop": "a copy of another by symmetry", "top_eV": 0.74, "images_height_A": [0.0, -0.29, -0.68, -1.05, -1.68, -2.25, -2.81, -3.39], "images_eV": [-2.68, -2.3, -1.49, -0.88, 0.3, 0.74, 0.58, 0.0], "images_cell_moment_muB": [0.0, 0.0, 0.0, 0.0, 0.0, 0.0, 0.0, 4.0]}, {"minimum_eV": 0.0, "height_A": -3.39, "nearest_neighbours_A": {"Te": [2.69, 2.69, 2.73]}}], "higher_paths_tops_eV": [0.89]}, "structures": {"about": "Cartesian positions in Å, from r²SCAN+rVV10, of the guest and of 24 of the sheet's atoms about its way.", "cell": [[15.928, 3.065, 0.0], [-10.619, 12.261, 0.0], [0.0, 0.0, 18.0]], "empty": ["Mo 0.00 2.04 0.00", "Te 1.77 1.02 1.80", "Te 1.77 1.02 -1.80", "Te 0.00 4.09 1.80", "Te 0.00 4.09 -1.80", "Mo 5.31 -1.02 0.00", "Mo 3.54 2.04 0.00", "Te 5.31 1.02 1.80", "Te 5.31 1.02 -1.80", "Te -3.54 -2.04 1.80", "Te -3.54 -2.04 -1.80", "Mo 0.00 -4.09 0.00", "Te 1.77 -5.11 1.80", "Te 1.77 -5.11 -1.80", "Mo -1.77 -1.02 0.00", "Te 0.00 -2.04 1.80", "Te 0.00 -2.04 -1.80", "Mo -3.54 2.04 0.00", "Te -1.77 1.02 1.80", "Te -1.77 1.02 -1.80", "Mo 3.54 -4.09 0.00", "Mo 1.77 -1.02 0.00", "Te 3.54 -2.04 1.80", "Te 3.54 -2.04 -1.80"], "landing_from_above": ["Ti 1.71 -0.99 3.45", "Mo -0.04 2.06 0.02", "Te 1.81 1.13 1.80", "Te 1.78 1.01 -1.73", "Te -0.01 4.12 1.80", "Te -0.01 4.08 -1.80", "Mo 5.37 -0.96 0.00", "Mo 3.63 2.08 -0.01", "Te 5.34 1.05 1.82", "Te 5.33 1.03 -1.83", "Te -3.58 -2.05 1.80", "Te -3.54 -2.04 -1.80", "Mo 0.01 -4.15 0.00", "Te 1.77 -5.14 1.82", "Te 1.78 -5.11 -1.81", "Mo -1.81 -1.01 0.02", "Te -0.13 -2.14 1.84", "Te 0.00 -2.05 -1.74", "Mo -3.53 2.04 0.00", "Te -1.79 1.03 1.83", "Te -1.76 1.02 -1.79", "Mo 3.52 -4.14 0.02", "Mo 1.71 -1.03 0.08", "Te 3.60 -2.06 1.80", "Te 3.51 -2.02 -1.71"], "deepest_minimum": ["Ti 1.30 -1.30 0.00", "Mo -0.13 2.06 0.00", "Te 1.69 1.07 1.77", "Te 1.69 1.07 -1.77", "Te -0.02 4.09 1.79", "Te -0.02 4.09 -1.79", "Mo 5.64 -1.29 0.00", "Mo 3.47 2.46 0.00", "Te 5.28 1.01 1.75", "Te 5.28 1.01 -1.75", "Te -3.61 -2.06 1.80", "Te -3.61 -2.06 -1.80", "Mo -0.06 -4.14 0.00", "Te 1.72 -5.13 1.81", "Te 1.72 -5.13 -1.81", "Mo -1.85 -1.05 0.00", "Te -0.20 -2.15 1.97", "Te -0.20 -2.15 -1.97", "Mo -3.58 2.00 0.00", "Te -1.84 0.98 1.80", "Te -1.84 0.98 -1.80", "Mo 3.50 -4.21 0.00", "Mo 3.44 -0.06 0.00", "Te 3.55 -2.13 1.77", "Te 3.55 -2.13 -1.77"], "top_of_the_path": ["Ti 1.51 -1.13 2.42", "Mo -0.04 2.09 0.04", "Te 1.81 1.38 1.88", "Te 1.73 1.14 -1.84", "Te -0.02 4.19 1.77", "Te -0.03 4.08 -1.81", "Mo 5.38 -1.11 -0.05", "Mo 3.50 2.19 -0.06", "Te 5.29 1.03 1.67", "Te 5.26 1.00 -1.82", "Te -3.75 -2.08 1.84", "Te -3.49 -2.03 -1.74", "Mo -0.06 -4.18 0.18", "Te 1.80 -5.17 1.87", "Te 1.72 -5.05 -1.71", "Mo -1.87 -1.03 0.19", "Te -0.63 -2.44 2.31", "Te 0.20 -1.93 -1.33", "Mo -3.54 2.04 0.02", "Te -1.80 1.06 1.88", "Te -1.76 0.94 -1.71", "Mo 3.57 -4.14 0.05", "Mo 2.30 -0.71 0.04", "Te 3.83 -2.18 1.92", "Te 3.62 -2.14 -1.83"]}, "run_times": ["relaxation with r²SCAN+rVV10 in our DFT code (3 atoms): 9 s on 8 vCPUs (AMD EPYC).", "starting structures, relaxed by the learned potential PET-MAD-S 1.6 (63 atoms): 33 s on 4 vCPUs (AMD EPYC).", "r²SCAN+rVV10 relaxations in our DFT code, with searches for lower electronic states, 11 runs (63 to 64 atoms): 117 to 1,299 s each on 16 vCPUs (AMD EPYC, Intel Xeon).", "a search for resting places and paths, by the learned potential PET-MAD-S 1.6 (64 atoms): 686 s on 8 vCPUs (AMD EPYC).", "r²SCAN+rVV10 climbing elastic band in our DFT code, with a search for lower electronic states at its top, 3 runs (64 atoms): 3,487 to 6,186 s each on 16 vCPUs (AMD EPYC, Intel Xeon).", "single points in our DFT code, with searches for lower electronic states, by r²SCAN+rVV10, rev-vdW-DF2, RPBE, 5 runs (1 to 64 atoms): 459 to 1,880 s each on 16 vCPUs (AMD EPYC).", "HSE06+rVV10 single point in our DFT code, started from r²SCAN+rVV10's, with searches for lower electronic states, 4 runs (63 to 64 atoms): 39 to 146 s each on one H200.", "single points in our DFT code, with searches for lower electronic states, by r²SCAN+rVV10 (63 atoms): 399 s on 16 vCPUs (Intel Xeon).", "HSE06+rVV10 single point in our DFT code, started from r²SCAN+rVV10's, with searches for lower electronic states (1 atoms): 15 s on one H100.", "r²SCAN+rVV10 single points of the free atom in our DFT code, from 2 starts of its spin, with searches for lower electronic states (1 atoms): 104 s on 8 vCPUs (AMD EPYC).", "rev-vdW-DF2 single points of the free atom in our DFT code, from 2 starts of its spin, with searches for lower electronic states (1 atoms): 72 s on 8 vCPUs (AMD EPYC).", "RPBE single points of the free atom in our DFT code, from 2 starts of its spin, with searches for lower electronic states (1 atoms): 42 s on 8 vCPUs (AMD EPYC).", "HSE06+rVV10 single points of the free atom in our DFT code, from 2 starts of its spin, with searches for lower electronic states (1 atoms): 213 s on 8 vCPUs (AMD EPYC).", "r²SCAN+rVV10 relaxation of the solid metal in our DFT code (2 atoms): 10 s on 8 vCPUs (AMD EPYC)."]}